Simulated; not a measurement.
{"title": "A matched pair for the selective deposition of Ru: Ru(EtCp)₂, with Si(nPr)(OMe)₃ as the inhibitor, on Ru(0001) and on ZrO₂", "precursor": "Ru(EtCp)₂ [bis(ethylcyclopentadienyl)ruthenium]", "inhibitor": "Si(nPr)(OMe)₃ [trimethoxy(propyl)silane]", "co-reactant": "H₂ [hydrogen]", "series": ["Selective deposition: Ru(EtCp)₂ [bis(ethylcyclopentadienyl)ruthenium], after each inhibitor, on two surfaces. The first is bare Ru(0001), and the second is hydroxylated monoclinic ZrO₂(-111), with 4.5 bridging OH per nm²", "Selective deposition: Ru(EtCp)₂ [bis(ethylcyclopentadienyl)ruthenium], after Si(nPr)(OMe)₃ [trimethoxy(propyl)silane], on two surfaces. The first is bare Ru(0001), and the second is each member in turn"], "method": "Plane-wave PAW DFT, on periodic slabs. Learned potentials quenched any glass and proposed the poses and paths, and r²SCAN+rVV10 refined the lowest, so it gives the structures, bond lengths and charges. The other functionals' energies are single points on those structures, with hybrids only where the slab has a gap. A lower pose or path may exist, and only a few sorts of first reaction were searched. On a layer those were up to three sorts at what is left of the surface, and one attack on the inhibitor.", "known_errors": "Such calculations failed our test of whether they predict a measured selectivity. A kinetic rule, which we fixed beforehand, turned their energies into a call of growth on one surface, on the other, or with no selectivity. It was right for 22 of 50 published cases (44%), where always saying “no selectivity” is right for 25. Of the 25 selective cases it got 6 and had 3 backwards, and it called 9 of the other 25 selective. Where all the functionals agreed it was right for 19 of 38. On 24 further cases it got 11, as does that same guess. This tests the slabs, the energies and that rule together, and says nothing of any one energy's accuracy. The simpler comparisons of rates that are given here weren't tested themselves, and neither they nor the methods' agreement should be read as a forecast of whether or where a film grows. Each surface is one small, ideal patch, which is taken to stay as it is. A rate is that of the most reactive site that was found, however scarce, so a face with few such sites can seem as reactive as one with many. Steps, grain boundaries, dirt, later reactions, the precursor's decomposition in the gas and the growth of nuclei are left out, so a ratio of first steps' rates isn't a film's selectivity. This method's transition states missed our check against measurements: r²SCAN+rVV10 put 18 of 19, mostly of small molecules on silicon and metals, lower against the gas than experiments do, and was off by 0.38 eV on average (76% of their mean size, or 3.7 decades in a rate at 250 °C), and rev-vdW-DF2 by 0.30 eV (59%). A second check judged r²SCAN+rVV10's mean errors by pass marks that we fixed beforehand. Its measurements are mostly of small molecules, and its desorptions mostly of weakly bound ones, near 200 K. The 55 free-energy barriers to desorption from metals were 22% off, mostly too high, which passes, but is no better than guessing one value for all (rev-vdW-DF2 was 30% off, mostly too low, and misses). Without Au and Ag r²SCAN+rVV10's error is 32%, which would miss. The 31 on bare oxides and graphite were 18% off, which passes (rev-vdW-DF2 was 29% off, and misses). The 20 prefactors of desorption were 1.5 decades off, mostly too high, which only just passes, but is no better than guessing one value for all. The 16 free-energy barriers to a first reaction on metals were 26% off, mostly too low, which misses (rev-vdW-DF2 was 26% off, mostly too low, and misses). The 14 free-energy barriers to a layer's decomposition on metals were 51% off, mostly too high, which misses, and is no better than guessing one value for all (rev-vdW-DF2 was 50% off, and misses). The worst was four times too high, in a perfect layer that left its fragments no free site, and 3 more layers gave no value. The 10 chances that a precursor reacts at a collision were 4.2 decades off, too high in 8, which misses, and is no better than guessing one value for all (rev-vdW-DF2 was 4.0 decades off, too high in 8, and misses). About half of those references are our estimates from the dose that saturates a face, whereas the calculation is for its best site. The 12 chances that H₂ or CH₄ reacts at a collision with a metal were 1.6 decades off, too high in 12, which passes (rev-vdW-DF2 was 1.0 decades off, too high in 10, and passes). The 43 full layers' densities were 27% off, which misses. On metals the outcome was right for 42 of 43 molecules that react on heating, and 18 of 27 that leave whole, which misses. Another 5 of its slowest cases hadn't ended. No rate was checked for a precursor of Mo, Ru or Hf, on a native oxide, or for any precursor on a layer.", "definitions": "Energies are electronic ones, in eV, with no zero-point term. A binding energy, a top and a reaction energy count from the surface and the molecule apart, and are negative where they lie lower. A reaction's top is its highest saddle, or what stands in for one, and its products may lie higher still. Its barrier is that top above the whole molecule's bound state, as it's given. No barrier was searched between that state and the gas or a path's start, so the desorption barrier is taken as the binding's size. A reaction's values are those of the site where its path was followed, and its product may lie lower at another. A table of the fastest reaction's rates takes each method's own fastest at each temperature. But on a layer each reaction's way in from the gas was followed too, and gives the top where it's the harder step. A layer's loss counts from the intact layer, with any co-reactant apart. It's that of one of the better-held molecules, so a weaker one may go sooner, and the last ones later. A method that has no value for it is given r²SCAN+rVV10's in the fates. Those and the uptakes are a freshly dosed layer's, before any co-reactant. A star marks what is bound to the surface, and ·H a molecule or ligand that has taken up a hydrogen.", "rates": {"about": "Rates are by transition-state theory, from each named method's energies on r²SCAN+rVV10's structures, with a value for each temperature. The spread is the range of the methods' logarithms. rev-vdW-DF2 and optB88-vdW are close kin, so their agreement shows little. Gases are ideal, with their translation, rigid rotation, symmetry number and spin. Calculated vibrations are r²SCAN+rVV10's harmonic ones, of the whole molecule and of the surface's light atoms that it engages. A small imaginary one counts as real, and any under 50 cm⁻¹ is raised to that. Estimated vibrations come from a rule of ours, which turns a gas's rigid motions into soft vibrations and is fitted to calculated ones, so their prefactors are only typical ones. On 919 calculated states, most of them outside that fit, it misses the free energy's thermal part by 12% on average (about 13-fold in a rate at 280 °C), and by far more with bulky ligands, so it's shifted to match a like calculated state where there is one. For a bulky precursor that is bonded or reacting on an insulator's layer, that shift instead comes from fits of ours to how tightly its structure is held, made on about 4,000 calculated states. With each face left out in turn, they miss those states' thermal part by 5% on average (about threefold in a rate at 250 °C). They're less sure in the most crowded states, and at a top that is no saddle. On a conductor's layer the same fits are used, and are less sure, since they were made on insulators. They're corrected there by half of their mean miss on the clean face, for that precursor or else for others. Every site is taken to cover 0.2 nm², to match the calculated one, to ignore its neighbours and to trap each molecule that strikes it while it's empty. Desorption follows from that by detailed balance. “At once” marks a constant over kT/h, about 10¹³ s⁻¹, where this theory fails and no spread is given. A reaction's rate is how fast an unreacted site is converted for good, if that were its only reaction. A product can fall back until its by-product leaves, or until a further step uses it up, which is assumed to take a second. Only the time that a site spends unreacted is counted, so a rate can exceed that step's. A layer's group that leaves as a molecule counts as lost only once it's in the gas. An H atom that splits off an arriving molecule on a metal is assumed not to return. The rate includes the wait for a molecule, so it can't exceed the collisions, and methods that all reach that limit may still differ on the barrier. Tunnelling, other conformers and a weakly bound molecule's free gliding are left out, so the spread isn't the whole error. These are single steps on an ideal face, and not rates of growth.", "celsius": [150, 250, 350], "pressures_Pa": {"precursor": 10, "inhibitor": 100, "co-reactant": 100}}, "surfaces": {"Ru(0001)": {"is": "bare Ru(0001)", "work_function_eV": {"r²SCAN+rVV10": 5.15}}, "ZrO₂": {"is": "hydroxylated monoclinic ZrO₂(-111), with 4.5 bridging OH per nm²", "note": "Every OH bridges two Zr, whereas half of those on the like face of HfO₂ are terminal, so the two differ in their sites as well as their cation.", "slab's_band_edges_from_the_vacuum_eV": {"r²SCAN+rVV10": {"highest_filled": -6.52, "lowest_empty": -2.09}, "HSE06-D3(BJ)": {"highest_filled": -7.22, "lowest_empty": -1.67}}}}, "precursor_on_the_clean_surfaces": {"Ru(0001)": {"doubts": ["Some of these results are doubtful; see the notes after them."], "whole_molecule": {"shortest_distances_Å": {"its Ru to the face's Ru": 2.56, "its C to the face's Ru": 2.14}, "its_most_stretched_bond": "Ru–C, by 114%", "bader_charge_of_the_bound_molecule_e": -0.38, "binding_energy_eV": {"r²SCAN+rVV10": -3.15, "rev-vdW-DF2": -2.7, "optB88-vdW": -2.62, "spread": "0.53 eV (17%)"}, "vibrations": "calculated", "desorption": {"log10_prefactor_per_second_at_250_C": 18.1, "log10_rate_constant_per_second": {"r²SCAN+rVV10": [-20.3, -13.0, -8.0], "rev-vdW-DF2": [-15.0, -8.6, -4.3], "optB88-vdW": [-14.0, -7.9, -3.7], "spread": [6.3, 5.1, 4.3]}}}, "fastest_reaction_by_r²SCAN+rVV10_at_250_C": {"equation": "Ru(EtCp)₂ → C₁₄H₁₇Ru* + H*, by C–H scission", "doubts": ["Its top is the highest structure on the lowest way through all that DFT's search calculated, and may be no true saddle.", "Some of these results are doubtful; see the notes after them."], "sort": "scission of one of its C–H bonds", "lengths_at_its_top_Å": {"C–H, parting": 1.44}, "bader_charge_of_the_gas's_atoms_at_its_end_e": -0.59, "vibrations": "calculated", "log10_prefactor_per_second_at_250_C": 13.0, "notes_on_the_results": {"doubts": ["An approximate top stands in for its transition state, so its rate is rough.", "On its path the molecule comes near its periodic image, so the values include that contact."]}}, "other_reactions": [{"equation": "Ru(EtCp)₂ → Ru(EtCp)* + EtCp*", "no_result": "DFT followed it, but its top, its product or its rate was unsound, so its values are left out. As calculated it wasn't clearly faster than those that are given, though it might be."}], "notes_on_the_results": {"doubts": ["The bound molecule comes within 2.3 Å of its periodic image, so its energy includes that contact.", "The bound molecule has a bond far longer than in the gas (Ru–C, by 114%), so it's only loosely called whole. Its binding, and the barriers that count from it, are those of a molecule that has already opened or partly come apart."]}}}, "inhibitor_on_the_clean_surfaces": {"Ru(0001)": {"whole_molecule": {"shortest_distances_Å": {"its O to the face's Ru": 2.26}, "bader_charge_of_the_bound_molecule_e": -0.05, "binding_energy_eV": {"r²SCAN+rVV10": -1.86, "rev-vdW-DF2": -1.43, "optB88-vdW": -1.58, "spread": "0.43 eV (23%)"}, "vibrations": "calculated", "desorption": {"log10_prefactor_per_second_at_250_C": 20.2, "log10_rate_constant_per_second": {"r²SCAN+rVV10": [-1.2, 2.9, 5.6], "rev-vdW-DF2": [3.9, 7.0, 9.1], "optB88-vdW": [2.1, 5.6, 7.9], "spread": [5.1, 4.1, 3.5]}}}, "fastest_reaction_by_r²SCAN+rVV10_at_250_C": {"equation": "Si(nPr)(OMe)₃ → C₆H₁₅O₃Si* + H*, by C–H scission", "doubts": ["Some of these results are doubtful; see the notes after them."], "sort": "scission of one of its C–H bonds", "lengths_at_its_top_Å": {"C–H, parting": 1.5}, "bader_charge_of_the_gas's_atoms_at_its_end_e": -0.64, "reaction_energy_eV": {"r²SCAN+rVV10": -2.33, "rev-vdW-DF2": -1.81, "optB88-vdW": -1.79, "spread": "0.54 eV (23%)"}, "vibrations": "calculated and estimated", "log10_prefactor_per_second_at_250_C": 11.0, "notes_on_the_results": {"doubts": ["By r²SCAN+rVV10 at 250 °C its H could return within a second, so its rate holds only if that H is carried off.", "Its reaction energy is that of a lower form of the product, to which no way was calculated."]}}, "other_reactions": [{"equation": "Si(nPr)(OMe)₃ → Si(nPr)(OMe)₂* + OMe*", "doubts": ["Some of these results are doubtful; see the notes after them."], "r²SCAN+rVV10": {"reaction_energy_eV": -2.34}, "notes_on_the_results": {"doubts": ["At 250 °C its product mostly falls back.", "Its reaction energy is that of a lower form of the product, to which no way was calculated."]}}]}, "ZrO₂": {"cell": "1.33 nm², 126 atoms before the gas, 1×1 k-points and 540 eV", "doubts": ["Some of these results are doubtful; see the notes after them."], "whole_molecule": {"shortest_distances_Å": {"its O to the face's Zr": 2.2, "its Si to the face's O": 1.84, "its O to the face's H": 1.5}, "its_most_stretched_bond": "Si–O, by 11%", "bader_charge_of_the_bound_molecule_e": 0.14, "binding_energy_eV": {"r²SCAN+rVV10": -2.24, "rev-vdW-DF2": -1.83, "optB88-vdW": -2.02, "HSE06-D3(BJ)": -2.48, "ωB97M-V": -2.33, "spread": "0.65 eV (29%)"}, "vibrations": "calculated", "desorption": {"log10_prefactor_per_second_at_250_C": 23.6, "log10_rate_constant_per_second": {"r²SCAN+rVV10": [-2.1, 2.8, 6.1], "rev-vdW-DF2": [2.9, 6.8, 9.5], "optB88-vdW": [0.6, 5.0, 8.0], "HSE06-D3(BJ)": [-4.9, 0.5, 4.2], "ωB97M-V": [-3.2, 1.9, 5.4], "spread": [7.8, 6.3, 5.3]}}}, "fastest_reaction_by_r²SCAN+rVV10_at_250_C": {"equation": "O–H* + Si(nPr)(OMe)₃ → O–Si(nPr)(OMe)₂* + MeOH", "sort": "exchange of its OMe with the face's O–H", "lengths_at_its_top_Å": {"O–H, parting": 1.53, "Si–O, parting": 2.52, "H–O, forming": 1.01, "Si–O, forming": 1.79}, "reaction_energy_with_the_by_product_in_the_gas_eV": {"r²SCAN+rVV10": -1.12, "rev-vdW-DF2": -0.9, "optB88-vdW": -1.05, "HSE06-D3(BJ)": -1.39, "ωB97M-V": -1.19, "spread": "0.49 eV (44%)"}, "the_same_with_the_product_settled_to_a_lower_form_which_the_rates_do_not_use_eV": {"r²SCAN+rVV10": -1.74, "rev-vdW-DF2": -1.49, "optB88-vdW": -1.65, "HSE06-D3(BJ)": -2.06, "ωB97M-V": -1.89, "spread": "0.57 eV (33%)"}, "vibrations": "calculated", "log10_prefactor_per_second_at_250_C": 13.2}, "other_reactions": [{"equation": "Si(nPr)(OMe)₃ → Si(nPr)(OMe)₂* + OMe*, with one of the face's OH pulled off it and onto the Si", "r²SCAN+rVV10": {"reaction_energy_eV": -1.87}, "notes_on_the_results": {"doubts": ["At 250 °C its product mostly falls back."]}}], "notes_on_the_results": {"doubts": ["The face has rearranged under the bound molecule, in that 1 of its Zr–O bonds parted. The binding includes that, and no barrier to it was searched for."]}}}, "inhibitor_layers": {"Ru(0001)": {"form": "a layer of SiC₆H₁₅O₃ from Si(nPr)(OMe)₃, held by C–Ru and O–Ru bonds (Si(nPr)(OMe)₃ → SiC₆H₁₅O₃* + ½ H₂)", "molecules_in_the_cell": 3, "molecules_per_nm2": 1.9, "height_Å": 6.3, "bonds_to_the_face": {"C–Ru": {"for_each_molecule": 1.0, "mean_Å": 2.18}, "O–Ru": {"for_each_molecule": 2.0, "mean_Å": 2.29}}, "share_of_the_face_hidden_from_above": 0.91, "widest_opening_from_above_Å": 1.5, "widest_opening_with_one_missing_Å": 5.5, "energy_of_adding_the_first_eV": {"r²SCAN+rVV10": -1.76, "rev-vdW-DF2": -1.34, "optB88-vdW": -1.39, "spread": "0.42 eV (24%)"}, "loss_by_heat": {"equation": "C₆H₁₅O₃Si* → C₆H₁₄O₃Si + H*", "doubts": ["Some of these results are doubtful; see the notes after them."], "note": "In r²SCAN+rVV10 its top is crossed far faster than this, and the rate is set by the escape of what leaves.", "reaction_energy_with_the_by_product_adsorbed_eV": {"r²SCAN+rVV10": -0.1, "rev-vdW-DF2": -0.06, "optB88-vdW": 0.03, "spread": "0.13 eV (130%)"}, "reaction_energy_with_the_by_product_in_the_gas_eV": {"r²SCAN+rVV10": 2.07, "rev-vdW-DF2": 1.68, "optB88-vdW": 1.92, "spread": "0.39 eV (19%)"}, "vibrations": "calculated", "log10_rate_per_molecule_per_second": {"r²SCAN+rVV10": [-3.8, 1.1, 4.4], "rev-vdW-DF2": [1.3, 5.2, 7.8], "optB88-vdW": [-0.5, 3.7, 6.5], "spread": [5.1, 4.1, 3.4]}, "notes_on_the_results": {"doubts": ["The layer is crowded, in that its weakest molecule gains 0.7 eV less than a lone one in r²SCAN+rVV10. Any one molecule's loss can relieve that, so a fast loss may only thin the layer.", "Its molecules also rest on the face by a fully bonded N, O or S. Scissions at that atom weren't searched, so the layer may go far sooner than this."]}}}, "ZrO₂": {"form": "a layer of SiC₅H₁₃O₂ from Si(nPr)(OMe)₃, held by Si–O and O–Zr bonds, in place of some of the face's H (Si(nPr)(OMe)₃ + H* → SiC₅H₁₃O₂* + CH₄O)", "molecules_in_the_cell": 3, "molecules_per_nm2": 2.3, "height_Å": 5.3, "bonds_to_the_face": {"Si–O": {"for_each_molecule": 1.7, "mean_Å": 1.73}, "O–Zr": {"for_each_molecule": 2.0, "mean_Å": 2.33}}, "share_of_the_face_hidden_from_above": 0.91, "widest_opening_from_above_Å": 1.0, "widest_opening_with_one_missing_Å": 5.6, "face's_protons_left_in_the_cell": {"O–H": 3}, "energy_of_adding_the_first_eV": {"r²SCAN+rVV10": -1.74, "rev-vdW-DF2": -1.49, "optB88-vdW": -1.65, "HSE06-D3(BJ)": -2.06, "ωB97M-V": -1.89, "spread": "0.57 eV (33%)"}}}, "precursor_on_a_full_layer": {"Ru(0001)": {"note": "These take the layer as given, though r²SCAN+rVV10 doesn't show it to stay at 250 or 350 °C.", "cell": "1.57 nm², with 175 atoms in the slab and its layer, 2×2 k-points and a cutoff of 540 eV", "not_searched": ["The clean face's reaction Ru(EtCp)₂ → Ru(EtCp)* + EtCp* wasn't searched here."], "whole_molecule": {"shortest_distances_Å": {"its H to an inhibitor's O": 2.28}, "height_of_its_Ru_above_the_undisturbed_layer's_highest_heavy_atom_Å": 2.0, "bader_charge_of_the_bound_molecule_e": 0.0, "binding_energy_eV": {"r²SCAN+rVV10": -0.86, "rev-vdW-DF2": -0.75, "optB88-vdW": -1.08, "spread": "0.33 eV (38%)"}, "vibrations": "estimated", "desorption": {"log10_prefactor_per_second_at_250_C": 18.2, "log10_rate_constant_per_second": {"r²SCAN+rVV10": [9.4, 11.1, 12.2], "rev-vdW-DF2": [10.6, 12.1, 13.1], "optB88-vdW": [6.7, 8.9, 10.4], "spread": [3.9, 3.2, 2.7]}}}, "fastest_reaction_by_r²SCAN+rVV10_at_250_C": {"equation": "Ru(EtCp)₂ → C₁₄H₁₇Ru* + H*, by C–H scission", "doubts": ["Some of these results are doubtful; see the notes after them."], "sort": "scission of one of its C–H bonds", "lengths_at_its_top_Å": {"C–H, parting": 1.52}, "reaction_energy_eV": {"r²SCAN+rVV10": -0.17, "rev-vdW-DF2": 0.21, "optB88-vdW": 0.04, "spread": "0.38 eV (224%)"}, "vibrations": "estimated", "log10_prefactor_per_second_at_250_C": 12.6, "notes_on_the_results": {"doubts": ["By r²SCAN+rVV10 at 250 °C its H could return within a second, so its rate holds only if that H is carried off.", "Its saddle wasn't followed down to the reactants and the products."]}}, "other_reactions": [{"equation": "[C₆H₁₅O₃Si]* + Ru(EtCp)₂ → EtCp* + [C₆H₁₅O₃Si]Ru(EtCp)*, where the inhibitor's group is in square brackets", "doubts": ["Its way in between the inhibitors wasn't followed all the way from the gas, and may have a higher point."], "r²SCAN+rVV10": {"reaction_energy_eV": 2.03}, "notes_on_the_results": {"doubts": ["At 250 °C its product mostly falls back."]}}]}, "ZrO₂": {"cell": "1.33 nm², with 186 atoms in the slab and its layer, 1×1 k-points and a cutoff of 540 eV", "doubts": ["Some of these results are doubtful; see the notes after them."], "not_searched": ["The clean face's reaction Ru(EtCp)₂ → Ru(EtCp)* + EtCp* wasn't searched here."], "whole_molecule": {"shortest_distances_Å": {"its C to an inhibitor's H": 2.57}, "height_of_its_Ru_above_the_undisturbed_layer's_highest_heavy_atom_Å": 2.2, "bader_charge_of_the_bound_molecule_e": 0.01, "binding_energy_eV": {"r²SCAN+rVV10": -0.69, "rev-vdW-DF2": -0.57, "optB88-vdW": -0.82, "HSE06-D3(BJ)": -0.78, "ωB97M-V": -0.77, "spread": "0.25 eV (36%)"}, "vibrations": "estimated", "desorption": {"log10_prefactor_per_second_at_250_C": 18.2, "log10_rate_constant_per_second": {"r²SCAN+rVV10": [11.4, 12.7, "at once"], "rev-vdW-DF2": [12.8, "at once", "at once"], "optB88-vdW": [9.8, 11.5, 12.5], "HSE06-D3(BJ)": [10.3, 11.8, 12.8], "ωB97M-V": [10.3, 11.9, 12.9], "spread": [3.0, null, null]}}}, "notes_on_the_results": {"doubts": ["Other bonds changed too, or an inhibitor was pushed up, and the energies include that."]}}}, "precursor_on_a_layer_with_one_molecule_missing": {"Ru(0001)": {"note": "These take the layer as given, though r²SCAN+rVV10 doesn't show it to stay at 250 or 350 °C.", "cell": "1.57 nm², with 150 atoms in the slab and its layer, 2×2 k-points and a cutoff of 540 eV", "not_searched": ["No further reaction was searched, since in the learned potential the precursor reacts freely with the face itself."], "whole_molecule": {"shortest_distances_Å": {"its Ru to the face's Ru": 2.51}, "height_of_its_Ru_above_the_undisturbed_layer's_highest_heavy_atom_Å": -3.2, "bader_charge_of_the_bound_molecule_e": -0.33, "binding_energy_eV": {"r²SCAN+rVV10": -1.17, "rev-vdW-DF2": -0.83, "optB88-vdW": -1.13, "spread": "0.34 eV (29%)"}, "vibrations": "estimated", "desorption": {"log10_prefactor_per_second_at_250_C": 18.3, "log10_rate_constant_per_second": {"r²SCAN+rVV10": [3.7, 6.5, 8.4], "rev-vdW-DF2": [7.7, 9.7, 11.1], "optB88-vdW": [4.2, 6.9, 8.7], "spread": [4.0, 3.2, 2.7]}}}, "fastest_reaction_by_r²SCAN+rVV10_at_250_C": {"equation": "Ru(EtCp)₂ → C₁₄H₁₇Ru* + H*, by C–H scission", "sort": "scission of one of its C–H bonds", "lengths_at_its_top_Å": {"C–H, parting": 1.37}, "reaction_energy_eV": {"r²SCAN+rVV10": -1.94, "rev-vdW-DF2": -1.52, "optB88-vdW": -1.8, "spread": "0.42 eV (22%)"}, "vibrations": "estimated"}}, "ZrO₂": {"cell": "1.33 nm², with 166 atoms in the slab and its layer, 1×1 k-points and a cutoff of 540 eV", "not_searched": ["The clean face's reaction Ru(EtCp)₂ → Ru(EtCp)* + EtCp* wasn't searched here."], "whole_molecule": {"shortest_distances_Å": {"its H to the face's Zr": 2.96}, "height_of_its_Ru_above_the_undisturbed_layer's_highest_heavy_atom_Å": -1.6, "bader_charge_of_the_bound_molecule_e": 0.01, "binding_energy_eV": {"r²SCAN+rVV10": -1.19, "rev-vdW-DF2": -1.02, "optB88-vdW": -1.45, "HSE06-D3(BJ)": -1.37, "ωB97M-V": -1.39, "spread": "0.43 eV (36%)"}, "vibrations": "estimated", "desorption": {"log10_prefactor_per_second_at_250_C": 18.2, "log10_rate_constant_per_second": {"r²SCAN+rVV10": [5.3, 7.8, 9.5], "rev-vdW-DF2": [7.4, 9.5, 10.9], "optB88-vdW": [2.3, 5.4, 7.4], "HSE06-D3(BJ)": [3.2, 6.1, 8.0], "ωB97M-V": [3.0, 5.9, 7.9], "spread": [5.1, 4.1, 3.5]}}}, "fastest_reaction_by_r²SCAN+rVV10_at_250_C": {"equation": "O–H* + Ru(EtCp)₂ → O–Ru(EtCp)* + EtCpH", "doubts": ["Some of these results are doubtful; see the notes after them."], "sort": "exchange of its EtCp with the face's O–H", "lengths_at_its_top_Å": {"O–H, parting": 1.3, "H–C, forming": 1.33, "Ru–O, forming": 2.11}, "reaction_energy_with_the_by_product_in_the_gas_eV": {"r²SCAN+rVV10": 0.96, "rev-vdW-DF2": 0.99, "optB88-vdW": 0.67, "HSE06-D3(BJ)": 0.88, "ωB97M-V": 1.1, "spread": "0.43 eV (45%)"}, "desorption_barrier_of_the_by_product_eV": "The products lie under 0.1 eV higher apart than where the path ended, which may be a strained state.", "vibrations": "estimated", "log10_prefactor_per_second_at_250_C": 11.0, "notes_on_the_results": {"doubts": ["Other bonds changed too, or an inhibitor was pushed up, and the energies include that."]}}, "other_reactions": [{"equation": "O–[C₅H₁₃O₂Si]* + Ru(EtCp)₂ → O–Ru(EtCp)* + [C₅H₁₃O₂Si]EtCp*, where the inhibitor's group is in square brackets", "r²SCAN+rVV10": {"reaction_energy_eV": 2.59}, "notes_on_the_results": {"doubts": ["At 250 °C its product mostly falls back."]}}]}}, "comparison": {"about": "These are calculated steps on ideal slabs, and no forecast of whether or where a film grows, even where the methods agree. A rule that we built on such steps called 22 of 50 published cases of selective deposition rightly (44%), where always saying “no selectivity” gets 25. What follows comes from the same states as the rates above. The precursor's uptake is how often an empty site gains it for at least a second. Where the bound molecule stays that long, every collision is assumed to count, less any that a calculated saddle before that state turns back. Otherwise it's the collisions times the chance of its likeliest reaction that leaves its central atom there. It has a range where a product can fall back or carry that atom off, or where the whole molecule, if it ignored its neighbours, would fill most sites but leaves within a second, as the further step that uses that state up takes a second or no time. Where r²SCAN+rVV10 has a by-product leave within that second, its calculated exit is the further step, and gives no range. By our own criterion the inhibitor stays where a lone molecule takes the layer's form within 100 s at 100 Pa, and then can't return to the gas within a second. A form that loses an H to a metal, or an acidic one to a bare metallic nitride's N or a metal's adsorbed O (whose hop to the metal is assumed), stays instead unless it's over 0.2 eV uphill in free energy, with that H adsorbed or gone as H₂ at 0.1 Pa, and always where we lack the H's energy. The layer is then taken to be complete, unless heat removes one of its molecules, or takes one over the top of a scission on a metal (other than a β hydrogen's), within a second, which may only thin it, and the precursor then has no rate. Nor has it where a form that wouldn't last crosses such a top, or loses one of two fragments other than H, sooner than it returns to the gas. Otherwise, where no form stays the surface is taken to be clean, though a few molecules may still break there, and where only another form does, whose layer wasn't calculated, the precursor has no rate. A layer is full by our own cut-off on what a further molecule gains, and a missing molecule's site is as it was before the inhibitor came. Further bonds, cross-links and reactions of a molecule's leftover ligands are left out, and only a few sorts of loss were searched. A form that has given off a by-product is assumed not to return, though on a hydroxylated oxide it might, by taking a neighbouring OH's proton.", "the_inhibitor's_fate": {"Ru(0001)": {"note": "These leave out a possible way of decomposing, which wasn't searched.", "r²SCAN+rVV10": ["stays but loses a further H", "thins or decomposes", "thins or decomposes"], "rev-vdW-DF2": ["thins or decomposes", "thins or decomposes", "thins or decomposes"], "optB88-vdW": ["stays but loses a further H", "thins or decomposes", "thins or decomposes"]}, "ZrO₂": {"note": "These leave out its decomposition, which has no calculated rate.", "r²SCAN+rVV10": ["stays unless it decomposes", "stays unless it decomposes", "stays unless it decomposes"], "rev-vdW-DF2": ["stays unless it decomposes", "stays unless it decomposes", "stays unless it decomposes"], "optB88-vdW": ["stays unless it decomposes", "stays unless it decomposes", "stays unless it decomposes"], "HSE06-D3(BJ)": ["stays unless it decomposes", "stays unless it decomposes", "stays unless it decomposes"], "ωB97M-V": ["stays unless it decomposes", "stays unless it decomposes", "stays unless it decomposes"]}}, "log10_of_the_precursor's_uptake_on_Ru(0001)_over_that_on_ZrO₂": {"without the inhibitor": {"r²SCAN+rVV10": [15.7, 13.8, 12.5], "rev-vdW-DF2": [16.9, 14.8, 13.3], "optB88-vdW": [12.7, 11.4, 10.4], "spread": [4.2, 3.4, 2.9]}}, "at_250_C": {"the inhibitor": "By r²SCAN+rVV10, on Ru(0001) the inhibitor thins or decomposes, and on ZrO₂ it stays unless it decomposes. On Ru(0001) heat removes a better-held molecule of the layer in about 10^-1 s (C₆H₁₅O₃Si* → C₆H₁₄O₃Si + H*, +2.1 eV), which may only thin it, as it's crowded. What that leaves can differ from the calculated gap. On ZrO₂ no path was found for a loss by heat (C₅H₁₃O₂Si* + H* → C₃H₈ + C₂H₆O₂Si*), but its energy is only +0.7 eV, so heat may thin the layer. On ZrO₂ each of its molecules keeps a reactive group on its Si, whose further reactions are left out. On ZrO₂ no rate is given for the layer's loss by heat or H₂.", "without the inhibitor": "By r²SCAN+rVV10, on Ru(0001) the precursor binds by 3.2 eV and stays, and is assumed to be taken up at every collision, which is an upper limit, as any barrier on its way in is left out. On Ru(0001) its bound state already has a bond far longer than in the gas, and so is partly reacted. On ZrO₂ the precursor is taken up by reacting (O–H* + Ru(EtCp)₂ → O–Ru(EtCp)* + EtCpH), at about 10^-10 s⁻¹. On ZrO₂ part of that reaction's way has no calculated top, so the rate may be too high. Its calculated uptake is at least tenfold faster on Ru(0001) by all 3 methods."}}, "run_times": {"about": "Measured hours of all the calculations that this pair draws on, most of which other records share. A card is a GPU.", "programs": ["dft", "dft", "PET-MAD-S 1.6.0", "dft-python", "simple-dftd3 1.7"], "r²SCAN+rVV10": {"core_hours": 2625.25, "card_hours": 1.88}, "rev-vdW-DF2": {"core_hours": 268.54}, "optB88-vdW": {"core_hours": 283.29}, "HSE06-D3(BJ)": {"core_hours": 61.49, "card_hours": 0.19}, "ωB97M-V": {"core_hours": 300.19, "card_hours": 0.52}, "searches, and other runs": {"core_hours": 873.9, "card_hours": 0.39}}}